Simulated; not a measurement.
{"formula": "ZnIn2Te3Se", "space_group": "P1", "property": "point defect", "of": {"defect": "In vacancy", "site": ["In", "1a", 0.4818, 0.5195, 0.9975]}, "method": {"name": "HSE06 supercell at one k-point, with the atoms held where r²SCAN+rVV10 left them after a search in PBEsol, and corrected for its size", "program": "VASP 6.6.1, with our DFT code for the band gap and the permittivities, our DFT code for the search for higher spins, and pydefect 0.10.1 for the correction", "known_error": "This sort of defect wasn't checked systematically, but donors' levels deeper than 0.1 eV were 0.3 eV from measured ones on average, and anion vacancies' 0.5 eV; it binds localised holes less deeply than our study in r²SCAN, by up to 2 eV in the widest gaps."}, "notes": ["Charges from +3 to −3 were calculated, in a supercell of 49 atoms whose images lie 11.3 Å apart. There, at one mean-value k-point, away from Γ, VASP relaxed 46 defect structures with PBEsol, and then, with r²SCAN+rVV10, the best at each charge that the defect held. A relaxation stops, often at its first step in the second functional, once it is predicted to gain under 4 meV more in the first or 8 meV in the second, and that gain is counted. One that runs out of steps may have up to 50 meV left. The size correction (after Kumagai and Oba) uses a static permittivity of 11.1 to 11.8 by axis. Of two sites it is on the one that is lowest at a charge of −3, by 0.08 eV in PBEsol. Its other charges were started only there, and on another site its levels may differ.", "The remaining notes are on the crystal's structure and ground state.", "The gap in r²SCAN+rVV10 is typically 20 to 30% too narrow, by our tests.", "With spin–orbit coupling a gap in r²SCAN+rVV10 is usually too narrow, so it needn't be nearer the real one than the gap without."], "caution": "Some of these results are doubtful; see the notes after them.", "values": {"host_band_gap_eV": 1.64, "stable_charges": [1, -1, -2, -3], "transition_levels": [{"charges": "+1/-1", "above_valence_band_eV": 0.57, "below_conduction_band_eV": 1.08}, {"charges": "-1/-2", "above_valence_band_eV": null, "below_conduction_band_eV": null}, {"charges": "-2/-3", "above_valence_band_eV": null, "below_conduction_band_eV": null}]}, "structure": {"cell": {"a": 6.047, "b": 6.06, "c": 7.409, "alpha": 65.96, "beta": 65.98, "gamma": 89.43}, "sites": [["Zn", "1a", 0, 0, 0], ["In", "1a", 0.2355, 0.7572, 0.4841], ["In", "1a", 0.4818, 0.5195, 0.9975], ["Te", "1a", 0.393, 0.3567, 0.7263], ["Te", "1a", 0.6425, 0.1416, 0.2621], ["Te", "1a", 0.8585, 0.9348, 0.7283], ["Se", "1a", 0.0877, 0.6283, 0.247]], "relaxed_in": "r²SCAN+rVV10", "starting_structure": "a calculated one from the Open Quantum Materials Database"}, "ground_state": {"method": "r²SCAN+rVV10", "program": "our DFT code", "energy_above_hull_meV_per_atom": 9, "magnetic_order": "none"}, "notes_on_the_results": {"notes": ["VASP then ran HSE06 on eight of the defect's structures and on the perfect cell, with the atoms held. Those are the states that were stable in r²SCAN or might become so, and the hybrid hasn't tested any other charge. The valence-band top is the perfect cell's highest level, moved by r²SCAN's step from its k-point to the true top, and the gap of 1.6 eV is HSE06's by our DFT code. These values leave out spin–orbit coupling, which narrows the ground state's gap by 0.21 eV.", "A hybrid can put a charge's structures and spins in another order than r²SCAN+rVV10 does, and tends to favour bonds between anions. So any other one that r²SCAN+rVV10 had relaxed was to be repeated too, if by r²SCAN+rVV10's differences of energy it would come within 0.2 eV of being stable in HSE06, or within 0.8 eV where it has more such bonds than r²SCAN+rVV10's choice. That added three runs, at a charge of +1, 0 and −1, but none of them changes the stable states.", "As the Fermi level rises through the gap, the defect's charge goes from +1 to −1, then −2, then −3. (+1/−1) lies 0.57 eV above the valence-band top and 1.08 eV below the conduction-band bottom. It takes more than one electron at once (negative U), and there the charge 0 lies 0.22 eV higher.", "At a charge of −3, its nearest Se (at first 2.63 Å away) moves about 0.1 Å inwards, and its 3 nearest Te (at first 2.80 Å away) move about 0.35 Å inwards. At a charge of −2, with one unpaired electron and 80% of the atoms' spin on two Te, its nearest Se (at first 2.63 Å away) moves about 0.15 Å inwards, and its 3 nearest Te (at first 2.80 Å away) move by 0.2 to 0.7 Å inwards. At a charge of −1, one Te atom nearby moves 1.3 Å towards the site, and then has 1 Zn at 2.75 Å, 1 In at 2.88 Å and 1 Te at 2.90 Å. At a charge of +1, one Te atom nearby moves 2.3 Å, into the empty site, and then has 2 Te at 2.83 Å and 1 In at 3.12 Å.", "Where a closed shell's last filled and first empty orbitals lay close in energy and were at least partly localised, our DFT code relaxed it in r²SCAN+rVV10 both without spin and as a triplet. For the charge of −1, where they lay 0.52 eV apart, the triplet lies 0.06 eV higher than the closed shell. So the spin at −1 is unsure in r²SCAN+rVV10. Our DFT code then ran HSE06 on both spins, each held at its own structure in r²SCAN+rVV10. In HSE06 the triplet at −1 is 0.25 eV higher than the closed shell. No state with opposed spins and no net moment was sought.", "At a charge of −1 or above, the vacancy's holes can bond the anions around it in many ways. So further starting structures brought those anions together, or moved one towards the empty site. The most promising new structures, if any, were also relaxed in r²SCAN+rVV10, and count where it finds them clearly lower. A still lower one isn't ruled out. That near the conduction-band bottom, and at so high a charge, (−2/−3) may not lie in the gap at all, given the error of the correction for the cell's size.", "At a charge of +1 it has in effect become Te on In's site beside a vacancy of Te. No barrier to that change was calculated, so a plain vacancy may persist, with other levels. Only the nearest neighbours are listed, so longer bonds may be left out.", "Separate calculations, on this crystal or similar ones, suggest that, at a charge of −2 or −3, the vacancy may have a lower structure than this search found, in which an atom of another element has left its own site for the empty one. So the values that this is estimated to change most aren't given, and others may be off by some tenths of an eV. The other values and notes are for the structures that were found, which may persist behind a barrier that wasn't calculated."]}, "run_times": {"this_property": ["Our DFT code, r²SCAN single point, 2 runs (7 atoms): 15 s (48 k-points) and 35 s (180 k-points) on 4 vCPUs (AMD EPYC).", "Our DFT code, r²SCAN single point with band energies (7 atoms, 48 k-points, bands at 196 k-points): 14 s on 16 vCPUs (AMD EPYC).", "Our DFT code, r²SCAN single point with band energies (7 atoms, 48 k-points, bands at 22 k-points): 16 s on 4 vCPUs (AMD EPYC).", "Our DFT code, HSE06 single point with band energies (7 atoms, 100 k-points, bands at 3 k-points): 2.4 min on 32 vCPUs (Intel Xeon).", "Our DFT code, r²SCAN single point with band energies (7 atoms, 100 k-points, bands at 4 k-points): 20 s on 4 vCPUs (Intel Xeon).", "Our DFT code, r²SCAN DFPT Γ-point phonons, permittivity and Born charges with their ground state (7 atoms, 120 k-points, 448-point k-mesh for the density and further k-points of its own for the field's response): 4.7 min on 16 vCPUs (Intel Xeon).", "pydefect, finite-size charge corrections, 70 runs: 2 to 3 s each on 4 vCPUs, summing to 2.4 min.", "Our DFT code, r²SCAN+rVV10 relaxation of a supercell's atoms, to compare its spins, 2 runs (48 atoms, 1 k-point): 6.6 min (3 steps) and 17 min (spin-polarised, 5 steps) on 4 vCPUs (Intel Xeon).", "Our DFT code, HSE06 single point of a supercell, to compare its spins, 2 runs (48 atoms, 1 k-point): 89 s and 5.5 min (spin-polarised) on 4 vCPUs (Intel Xeon).", "Its runs, timed or not, include those on the perfect crystal, and the semilocal search for the defect's structures."]}}